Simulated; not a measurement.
{"formula": "Mg2SnSiAs4", "space_group": "I-4", "property": "piezoelectric response", "method": {"name": "r²SCAN+rVV10, from the Berry phases and stresses of strained cells, the Born charges and the vibrations at Γ, at 0 K, with the response to a field in r²SCAN", "program": "dft", "known_error": "In our tests of r²SCAN on three crystals like wurtzite, d₃₃ was 2 to 20% from the measured one, and a soft crystal's coefficients, or those whose electrons' and atoms' parts largely cancel, can be much further off."}, "notes": ["The coefficients are the independent ones of one domain, in Voigt's notation, with x along a and y in the plane of a and b. e is for a held strain, and d for a free crystal.", "The values leave out spin–orbit coupling.", "The remaining notes are on the crystal's structure and ground state.", "The gap in r²SCAN+rVV10 is typically 20 to 30% too narrow, by our tests."], "caution": "Some of these results are doubtful; see the notes after them.", "values": {"largest_longitudinal_e_C_per_m2": 0.14, "largest_longitudinal_d_pC_per_N": 1.9, "largest_shear_d_pC_per_N": 3.6, "size_of_hydrostatic_d_pC_per_N": 0.0, "largest_longitudinal_g_mV_m_per_N": 18.1, "largest_thickness_coupling_k2_percent": 0.2, "largest_shear_thickness_coupling_k2_percent": 0.4, "largest_clamped_film_e31f_C_per_m2": 0.14, "largest_harvesting_figure_GPa": 0.2, "e_C_per_m2": {"e14": -0.12, "e15": 0.04, "e31": -0.02, "e36": -0.12}, "d_pC_per_N": {"d14": -3.0, "d15": 1.0, "d31": -0.5, "d36": -3.5}, "elastic_constants_GPa": {"C11": 89.5, "C12": 45.5, "C13": 50.3, "C33": 76.0, "C44": 39.8, "C66": 33.9, "C16": -0.8}}, "structure": {"cell": {"a": 5.98, "c": 11.289}, "sites": [["Mg", "2a", 0, 0, 0], ["Mg", "2c", 0, 0.5, 0.25], ["Sn", "2b", 0, 0, 0.5], ["Si", "2d", 0, 0.5, 0.75], ["As", "8g", 0.2298, 0.268, 0.8665]], "relaxed_in": "r²SCAN+rVV10", "starting_structure": "a calculated one from the Open Quantum Materials Database"}, "ground_state": {"method": "r²SCAN+rVV10", "program": "dft", "energy_above_hull_meV_per_atom": 3, "magnetic_order": "none"}, "notes_on_the_results": {"notes": ["The longitudinal e is largest in size along (x, y, z) = (0.52, 0.63, 0.58), at −0.14 C/m². Of that, +0.58 comes from the electrons with the atoms held, and −0.72 from the atoms' shifts.", "A plate's most nearly longitudinal thickness vibration has a coupling k² of up to 0.2%, with the plate's normal along (x, y, z) = (0.52, 0.64, 0.57). Along it, the static permittivity with the cell held is 11.5, and the stiffness against stretching is 111 GPa. A shear thickness vibration's k² is up to 0.4%, with the normal along (x, y, z) = (0.58, 0.81, 0.00).", "In a film that its substrate holds in the plane, the transverse coefficient e₃₁,f, which is the charge on its faces for a stretch in the plane, is up to 0.14 C/m² in size, with the film's normal along (x, y, z) = (0.58, 0.58, 0.58). The harvesting figure e₃₁,f²/ε is up to 0.2 GPa, with the normal along (x, y, z) = (0.58, 0.58, 0.57), where the film's relative permittivity is 11.5.", "In size, the largest longitudinal d is 1.9 pC/N, along (x, y, z) = (0.54, 0.61, 0.58). The largest voltage coefficient g of a plate with electrodes on its faces, which is d over the free crystal's permittivity, both along its normal, is 18.1 mV m/N, along (x, y, z) = (0.55, 0.61, 0.57). The largest shear coefficient of any cut is 3.6 pC/N in size, with the field along c, and the shear in the plane normal to the field. The crystal isn't polar, so an equal pressure on all sides gives no polarisation.", "The electrons' and the atoms' parts largely cancel, so e and the figures that follow from it are rough."]}, "run_times": {"this_property": ["r²SCAN+rVV10 finite-difference Γ-point phonons with their ground state (8 atoms, 75 k-points): 7.8 min on 16 vCPUs (Intel Xeon).", "r²SCAN DFPT permittivity and Born charges with their ground state (8 atoms, 75 k-points, 672-point k-mesh for the field's response in a reduced basis): 8.7 min on 16 vCPUs (AMD EPYC).", "r²SCAN+rVV10 single point with Berry-phase polarisation, 3 runs (8 atoms, 6×6×6 k-mesh): 34 s to 2.1 min each on 4 vCPUs, summing to 3.4 min.", "r²SCAN+rVV10 single point with Berry-phase polarisation, 2 runs (8 atoms, 6×6×6 k-mesh): 25 to 53 s each on 16 vCPUs.", "Together these used 5.0 vCPU-hours."]}}